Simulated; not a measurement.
{"formula": "CuPd2F6", "space_group": "P4_2/mnm", "property": "electric field gradients and quadrupole couplings", "method": {"name": "r²SCAN+U (U = 3 eV on Cu)", "program": "dft", "known_error": "In our tests on 74 crystals, none a known magnet or with a U, 83 quadrupole couplings lay typically 10% from the measured ones, but small ones can be far off, and in four salts with nearly degenerate d orbitals Fe's Mössbauer splittings were mostly 1.6 to 3 times too large."}, "notes": ["The gradients are for atoms at rest. Vzz is the tensor's principal value of largest size. A coupling is the size of eQVzz/h, for the isotope's tabulated quadrupole moment Q (Stone, IAEA, INDC(NDS)-0833, 2021). A site's number counts its element's sites in the structure's order.", "The gradients are those of the magnetic state, whose order, uneven filling of the orbitals or slight distortion can give a site a gradient or an asymmetry that the structure's symmetry forbids. Where it makes a site's atoms differ, the largest is given. An NQR line leaves out the hyperfine field of that order, which would split it.", "The remaining notes are on the crystal's structure and ground state.", "r²SCAN+U can choose the wrong magnetic order, or give one to a crystal that really has none.", "Where Cu is beyond divalent, the gap and the moments can be false: r²SCAN with a U gave both to LaCuO₃, whose films are paramagnetic metals (Wang et al., arXiv:2504.07369, 2025)."], "caution": "Some of these results are doubtful; see the notes after them.", "values": {"sites": {"Cu": {"Vzz_1e21_V_per_m2": 28.2, "asymmetry": 0.27, "Vzz_axis": "at right angles to c (towards a neighbouring F)", "isotope": "63Cu", "quadrupole_coupling_size_MHz": 150, "highest_NQR_line_MHz": 76.0}, "Pd": {"Vzz_1e21_V_per_m2": null}, "F1": {"Vzz_1e21_V_per_m2": -11.2, "asymmetry": 0.98}, "F2": {"Vzz_1e21_V_per_m2": -10.8, "asymmetry": 0.58}}}, "structure": {"cell": {"a": 4.854, "c": 9.958}, "sites": [["Cu", "2a", 0, 0, 0], ["Pd", "4e", 0, 0, 0.3354], ["F", "4f", 0.2804, 0.2804, 0], ["F", "8j", 0.3093, 0.3093, 0.3368]], "relaxed_in": "r²SCAN+U (U = 3 eV on Cu)", "starting_structure": "a calculated one from the Alexandria database"}, "ground_state": {"method": "r²SCAN+U", "program": "dft", "energy_above_hull_meV_per_atom": 23, "magnetic_order": "antiferromagnetic"}, "notes_on_the_results": {"notes": ["In 10²¹ V/m², Vzz comes out as −5.49 (asymmetry 0.40) at Pd. That isn't given as a value, since it's what is left of large parts that cancel, on which our codes have disagreed.", "By Löwdin's projections, Cu's d orbitals hold 9.16 electrons, and dxy + dx²−y² − (dxz + dyz)/2 − dz² is +0.77, with z along the axis of Vzz. These counts move charge from anions to cations, so they compare only between sites with like neighbours, and to about 0.03 electron. A positive imbalance makes Vzz more positive, but uneven p orbitals, which aren't counted, often outweigh it.", "Where the asymmetry is near 1, Vzz's sign and axis say little.", "The remaining notes are on the crystal's structure and ground state.", "The electrons with a U may settle in several states, and this is the lowest that a search found in this cell.", "The crystal has moments on Pd, which has no U, and in our tests on such compounds the gap in r²SCAN+U was typically a third of HSE06's."]}, "run_times": {"this_property": ["r²SCAN+U single point with electric field gradients (18 atoms, 192 k-points, spin-polarised): 28 s on 16 vCPUs (AMD EPYC).", "r²SCAN+U single point (18 atoms, 192 k-points, spin-polarised): 29 s on 16 vCPUs (AMD EPYC).", "Together these used 15 vCPU-minutes."]}}